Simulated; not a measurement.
{"material": "amorphous Al₇₈P₂₂ oxide", "nominal_atomic_percent": {"Al": 28.68, "O": 63.24, "P": 8.09}, "how_its_cells_were_made": "The learned potential PET-MAD-S 1.6 cooled 6 melts of about 99 atoms (starting temperature 3300 to 4200 K) at 73 to 93 K/ps, with its pressure corrected to DFT's, to 45% of their starting temperature, and then to 300 K in a few ps. VASP, in r²SCAN+rVV10 without spin, then relaxed each glass's atoms and volume at 0 K. Springs kept the hot anions from pairing. So fast a quench leaves more disorder than a real glass has, and the composition may really crystallise or unmix.", "cell": "Number 3 of 6. One cell's values scatter about the glass's.", "atoms_in_the_cell": {"Al": 28, "O": 62, "P": 8}, "structure": {"method": "A learned potential's quench, last relaxed in r²SCAN+rVV10 by our DFT code.", "cubic_cell_side_angstrom": 10.382, "positions_angstrom": {"Al": [[0.46, 4.93, 10.24], [10.21, 5.8, 5.21], [3.99, 7.3, 1.43], [3.47, 0.12, 2.62], [0.64, 6.39, 7.73], [0.74, 2.03, 9.36], [6.89, 3.01, 7.28], [1.89, 4.73, 2.44], [4.19, 2.45, 6.18], [8.48, 0.35, 2.61], [7.84, 9.32, 7.88], [9.13, 5.03, 2.8], [8.27, 3.58, 9.5], [4.85, 5.35, 7.01], [3.73, 5.22, 10.17], [2.61, 8.33, 9.23], [9.47, 7.12, 0.53], [5.83, 7.73, 6.12], [7.86, 6.12, 7.33], [7.28, 2.95, 1.89], [9.33, 3.24, 4.72], [1.8, 7.95, 2.61], [6.64, 1.05, 9.97], [6.67, 5.71, 1.06], [2.58, 7.49, 6.21], [7.06, 8.65, 0.57], [6.88, 5.83, 4.36], [6.02, 8.88, 3.1]], "O": [[2.68, 6.49, 2.53], [9.28, 8.91, 0.25], [4.47, 2.48, 4.47], [6.5, 5.89, 6.21], [0.4, 5.14, 3.53], [4.94, 5.76, 1.05], [2.68, 3.49, 6.36], [2.39, 1.74, 9.83], [7.44, 1.36, 1.17], [5.35, 9.4, 6.57], [8.56, 4.95, 4.75], [4.93, 1.23, 9.71], [1.9, 0.74, 3.18], [8.04, 10.3, 6.4], [7.36, 4.12, 0.52], [4.14, 3.45, 10.36], [7.41, 2.16, 8.81], [4.44, 5.52, 8.62], [1.26, 4.69, 8.08], [5.69, 3.18, 2.45], [3.81, 1.4, 1.47], [0.86, 2.27, 7.62], [2.93, 9.21, 6.04], [4.22, 6.83, 6.21], [7.03, 9.75, 9.49], [5.41, 4.81, 4.27], [9.72, 5.47, 1.18], [9.58, 9.12, 8.22], [3.0, 8.93, 1.88], [7.75, 4.5, 8.07], [1.37, 6.32, 5.88], [9.5, 6.29, 6.89], [6.17, 1.51, 6.31], [6.34, 7.65, 4.39], [1.92, 7.56, 7.86], [0.0, 6.49, 9.47], [7.5, 0.96, 4.11], [8.62, 3.3, 2.95], [7.65, 7.0, 0.24], [7.17, 7.77, 7.47], [1.18, 8.46, 4.18], [10.01, 3.4, 9.8], [10.03, 1.02, 2.05], [8.25, 2.45, 5.98], [3.72, 0.97, 6.94], [3.4, 4.07, 2.98], [9.38, 9.68, 3.82], [5.54, 8.2, 1.48], [3.74, 9.41, 8.45], [1.22, 9.24, 9.83], [7.5, 9.34, 2.15], [0.11, 1.99, 4.3], [7.46, 5.8, 2.65], [2.03, 4.84, 0.57], [10.0, 0.73, 9.63], [1.15, 2.98, 2.2], [0.19, 3.98, 5.94], [5.28, 3.64, 6.93], [4.84, 10.02, 3.54], [9.35, 7.28, 4.47], [3.18, 7.12, 10.28], [10.38, 7.86, 2.21]], "P": [[3.93, 9.86, 6.99], [1.28, 3.58, 6.97], [4.72, 3.65, 3.53], [0.74, 1.7, 2.92], [10.16, 9.6, 9.56], [7.47, 1.09, 5.62], [3.79, 1.99, 0.07], [10.08, 8.37, 3.74]]}}, "density": {"method": "The volume that VASP's r²SCAN+rVV10 gave after the learned potential's quench.", "known_error": "It was 4% from the measured density (root mean square) in 45 oxide glasses and dense films.", "g_per_cm3": 2.96}, "thermal_conductivity": {"method": "Calculated by the harmonic theory of Allen and Feldman, in r²SCAN+rVV10 without spin, by our plane-wave PAW DFT code. That relaxed the cell's atoms again at its volume, to 0.003 eV/Å, and found its force constants by perturbation theory, at 500 eV and Γ. They were interpolated to 4×4×4 wavevectors, with the long-ranged forces of the Born charges. A mode's diffusivity sums its couplings to the others by the heat flux, and we gave that sum's delta function a Gaussian's standard deviation of 1.6 meV, which is four spacings of the lower half of the modes. The modes have Bose–Einstein statistics, and the structure is frozen at every temperature. Anharmonicity, the long free paths of sound waves, any electrons' heat and a film's interfaces are left out.", "known_error": "It usually reads low, and it failed its check on films. For about 55 bulk oxide glasses at room temperature, it gave a median 0.8 of the measured value, and 0.65 to 1.1 for eight in ten. About a quarter of those were measured as diffusivities, which we multiplied by our own heat capacities. For 19 oxide and nitride films the median was 0.8 too, but that range was 0.5 to 1.6, and it predicted the changes between one laboratory's films no better than assuming none. In–Zn and In–Ga–Zn oxides read 0.45 to 0.75, and no oxide of Hf or Zr could be checked. Other temperatures are nearly unchecked, and the cold values can be much lower still, as Si₃N₄'s was at 100 K.", "at_300_k_w_per_m_k": 1.18, "along_x_y_and_z_at_300_k_w_per_m_k": [1.19, 1.28, 1.06], "by_temperature_w_per_m_k": {"100 K": 0.495, "150 K": 0.75, "200 K": 0.938, "250 K": 1.08, "300 K": 1.18, "400 K": 1.3, "500 K": 1.38, "600 K": 1.43}}, "dielectric_response": {"method": "Perturbation theory in r²SCAN+rVV10 by our DFT code, on a shifted 2×2×2 mesh, with the ions' part from the harmonic modes at Γ. One soft mode can dominate that part in a cell.", "known_error": "These weren't themselves checked against measurements. In 356 oxide cells both constants were a median 2% above those of a method in VASP, whose static constant erred by about 25% against measured oxides. That one was 1.6 to 1.8 times too high for five of nine films with much La or Zr, and only 0.4 to 0.6 of the four highest measured constants, those of Nb₂O₅, SrTa₂O₆, LaLuO₃ and a bismuth borate.", "electronic_dielectric_constant": 2.62, "static_dielectric_constant": 6.62, "mean_born_charges_e": {"Al": 2.8, "O": -1.72, "P": 3.54}}, "run_times": ["r²SCAN+rVV10 relaxation, perturbation theory with a field and Allen–Feldman sums in our DFT code (98 atoms): 329 s on 16 vCPUs (AMD EPYC)."]}